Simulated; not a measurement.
{"formula": "La8CuSi2", "space_group": "C2/m", "property": "orbital make-up of the electronic states", "method": {"name": "r²SCAN, with Löwdin's projections of the states", "program": "our DFT code", "known_error": "In our tests on 61 crystals, our DFT code and VASP agreed within 0.05 eV on a centre and 1 point on a share nine times in ten, but another choice of orbitals often changes a share by 10 to 60% of itself, and typically moves a centre by 0.1 eV, or by 0.3 for an early metal's d and 0.7 for a metal's p."}, "notes": ["Our DFT code projects the states on free atoms' orbitals, made orthogonal by Löwdin's method, and our own script averages over energy, so counts and shares are approximate.", "A shell's centre is the mean energy of the middle 80% of its filled states, over all its element's atoms, and its marks are the means around their 10% and 90% points. Its count includes its share of the bonds, so a formally empty shell has one too.", "Energies are from the Fermi level, and states are counted down to −12 eV, or −17 for La 5d and Si 3p. A shell may have gaps between its marks, so its centre is a mean and needn't be a level. Weight in a distant band can pull a mark far out, and the centre too.", "Densities of states are of both spins, and are converged to about 5%, except beside narrow peaks and in dips. Those at the Fermi level are averaged over about 0.1 eV, so beside a steep edge they take in its tail.", "The rest of the states lies in shells that aren't named, such as most elements' outer s, or in no orbital, as between the atoms. Most metals' empty p shells aren't projected on, so their neighbours' counts and shares take in part of that weight.", "The d shell of La is wide enough to take in part of the neighbours' states, so its weight in the filled states and at the Fermi level can be too high.", "The f shell of La is empty in the free atom, so its count is mixed in from other states, and its weight in the filled states and at the Fermi level depends much on the projection."], "structure": {"cell": {"a": 19.741, "b": 4.994, "c": 6.94, "beta": 105.51}, "sites": [["La", "4i", 0.093, 0, 0.4651], ["La", "4i", 0.1599, 0, 0.9867], ["La", "4i", 0.2815, 0, 0.6912], ["La", "4i", 0.4772, 0, 0.1958], ["Cu", "2a", 0, 0, 0], ["Si", "4i", 0.3222, 0, 0.2734]], "relaxed_in": "r²SCAN", "starting_structure": "a calculated one from the Alexandria database"}, "values": {"filled_shells": {"La 5d": {"electrons_per_atom": 2.3, "centre_eV": -1.42, "lower_mark_eV": -4.0, "upper_mark_eV": -0.3}, "La 4f": {"electrons_per_atom": 0.1, "centre_eV": -1.09, "lower_mark_eV": -3.1, "upper_mark_eV": -0.2}, "Cu 3d": {"electrons_per_atom": 9.6, "centre_eV": -3.36, "lower_mark_eV": -3.5, "upper_mark_eV": -3.1}, "Si 3p": {"electrons_per_atom": 2.8, "centre_eV": -2.08, "lower_mark_eV": -2.6, "upper_mark_eV": -1.0}}, "states_at_the_fermi_level_per_eV_per_atom": 0.95, "mean_states_per_eV_per_atom_in_ranges_from_the_fermi_level": {"−1.5 to 0 eV": 0.88, "−0.3 to 0 eV": 0.82, "0 to 0.3 eV": 1.22, "0 to 1.5 eV": 1.47}, "shares_at_the_fermi_level_percent": {"La 5d": 74, "La 4f": 9, "Si 3p": 4, "Cu 3d": 1, "the rest": 12}, "states_at_the_fermi_level_per_eV_per_atom_of_its_element": {"La 5d": 0.96, "La 4f": 0.12, "Cu 3d": 0.12, "Si 3p": 0.2}}, "ground_state": {"method": "r²SCAN", "program": "our DFT code", "energy_above_hull_meV_per_atom": 45, "magnetic_order": "none"}, "notes_on_the_results": {"notes": ["Within 1.5 eV of the Fermi level the density of states, per eV and atom and averaged over about 0.1 eV, is highest (2.40) at the upper end of that range. Within 1.5 eV of the Fermi level it is lowest (0.52) at the lower end of that range."]}, "run_times": {"this_property": ["Our DFT code, r²SCAN single point with density of states (11 atoms, 384 k-points, 1,960-point k-mesh for the density of states): 72 s on 16 vCPUs (AMD EPYC)."]}}